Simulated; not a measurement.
{"formula": "Ti3IrPtIn3", "space_group": "P-6", "property": "surface energy and work function", "of": {"face": "(1 1 -2 0)", "terminations": ["half a plane of In, with IrPt at 0.87 Å beneath it as cut", "half a plane of In, with In at 1.07 Å beneath it as cut"]}, "method": {"name": "r²SCAN on a slab", "program": "dft", "known_error": "In our r²SCAN tests on four faces of Fe and Ni, work functions were 0.25 to 1.0 eV too low, and Fe's mean surface energy matched measurement; other magnets' are untested."}, "notes": ["The slab was started in the crystal's magnetic order, and no other was tried at the face.", "The surface stress is rough: in our test on one face of a metal, it went from 0.8 to 1.9 N/m with the mesh and the thickness.", "The moments are sizes, for each element's outermost atoms, however deep those lie. Each is within a sphere whose radius is about 0.4 of its atom's shortest bond, so a change in that bond at the face changes the value by that alone.", "The cut leaves half of one plane on each side, and a face that ends in a whole plane can have very different values.", "The slab's two sides differ, so its energy and stress are their means, and any pair of numbers is in the order of the terminations.", "The slab is bare and stoichiometric. A learned potential (PET-OMat) chose its cut and starting positions, from which r²SCAN relaxed it, with its middle held. A reconstruction may have been missed, and no other thickness was tried.", "The values leave out spin–orbit coupling."], "caution": "The crystal's structure or ground state is in some doubt; see the notes after the results.", "structure": {"cell": {"a": 7.389, "c": 3.025}, "sites": [["Ti", "3j", 0.0744, 0.3245, 0], ["Ir", "1b", 0, 0, 0.5], ["Pt", "1d", "1/3", "2/3", 0.5], ["In", "3k", 0.4316, 0.3361, 0.5]], "relaxed_in": "r²SCAN", "starting_structure": "a calculated one from the Open Quantum Materials Database", "slab": {"atoms": 48, "thickness_A": 11.1, "surface_cell": {"a": 3.02, "b": 25.6, "gamma": 90.0}}}, "values": {"mean_surface_energy_J_per_m2": 1.65, "work_function_eV": [4.7, 4.11], "mean_tensile_surface_stress_averaged_over_directions_N_per_m": 2.3, "outer_atoms_move_out_from_slab_middle_A": [{"In": 0.12}, {"In": 0.03}], "moment_within_spheres_of_topmost_atoms_μB": [{"Ti": 0.17}, {"Ti": 0.86}], "their_moment_within_spheres_in_the_crystal_μB": [{"Ti": 0.34}, {"Ti": 0.37}]}, "ground_state": {"method": "r²SCAN", "program": "dft", "energy_above_hull_meV_per_atom": 2, "magnetic_order": "ferrimagnetic", "kind_of_order_is_decided_in_this_method": false}, "notes_on_the_results": {"notes": ["The cut breaks 20.7 Ti–In (3.00 to 3.06 Å), 5.2 Ir–In (2.89 to 2.91 Å), 5.2 Pt–In (2.87 to 2.88 Å), 5.2 Ti–Ir (2.67 Å), 5.2 Ti–Pt (2.73 Å) and 2.6 In–In (3.02 to 3.04 Å) bonds per nm², for the two new faces together.", "Another cut of this face gives 1.6 J/m², as the mean of its two sides.", "The remaining notes are on the crystal's structure and ground state.", "DFT often gives a metal weak moments that the real one lacks, so this one's may not be real.", "In its magnetic order, a distortion strains the crystal by up to 0.3% and shifts atoms by up to 0.03 Å, which is averaged out in the structure that is given."]}, "run_times": {"this_property": ["The learned potential PET-OMat, first guess at the structure, which DFT may not use (8 atoms): 11 s on 4 vCPUs (AMD EPYC).", "The learned potential PET-OMat, screening and relaxations of candidate slabs, 3 runs (at most 96 atoms): from 50 s (1 face) to 2.9 min (10 faces) on 16 vCPUs (AMD EPYC), summing to 4.7 min.", "r²SCAN relaxation in a fixed cell, 6 runs (spin-polarised, cell with vacuum): from 1.7 min (16 atoms, 60 k-points, 6 steps) to 33 min (48 atoms, 24 k-points, 6 steps) on 16 vCPUs (Intel Xeon), summing to 62 min.", "r²SCAN single point, 12 runs (spin-polarised): from 59 s (8 atoms, 1,584 k-points) to 13 min (64 atoms, 40 k-points, cell with vacuum) on 16 vCPUs, summing to 56 min.", "Together these used 33 vCPU-hours.", "These runs were for 6 cuts of its faces together."]}}